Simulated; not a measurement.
{"formula": "(NH4)3KCu2Cl8·4H2O", "space_group": "P-4", "property": "electric field gradients and quadrupole couplings", "method": {"name": "r²SCAN+U+rVV10 (U = 3 eV on Cu)", "program": "dft", "known_error": "In our tests on 74 crystals, none a known magnet or with a U, 83 quadrupole couplings lay typically 10% from the measured ones, but small ones can be far off, and in four salts with nearly degenerate d orbitals Fe's Mössbauer splittings were mostly 1.6 to 3 times too large."}, "notes": ["The gradients are for atoms at rest. Vzz is the tensor's principal value of largest size. A coupling is the size of eQVzz/h, for the isotope's tabulated quadrupole moment Q (Stone, IAEA, INDC(NDS)-0833, 2021). A site's number counts its element's sites in the structure's order.", "The gradients are those of the magnetic state, whose order, uneven filling of the orbitals or slight distortion can give a site a gradient or an asymmetry that the structure's symmetry forbids. Where it makes a site's atoms differ, the largest is given. An NQR line leaves out the hyperfine field of that order, which would split it.", "Our tests had no ²H, and no ¹⁴N in a molecule. Where water or a CH₃, NH₃ or NH₄ group turns, a measured coupling is an average, and can be far smaller.", "The remaining notes are on the crystal's structure and ground state.", "In our tests on ten oxides and oxychlorides of divalent Cu, the gap in r²SCAN with a U missed measured ones by 0.4 eV on average, and was from 1.0 too narrow to 0.4 too wide.", "r²SCAN+U+rVV10 can choose the wrong magnetic order, or give one to a crystal that really has none."], "caution": "The crystal's structure or ground state is in some doubt; see the notes after the results.", "structure": {"cell": {"a": 7.449, "c": 7.886}, "sites": [["K", "1a", 0, 0, 0], ["Cu", "2g", 0, 0.5, 0.2474], ["O", "2g", 0, 0.5, 0.0007], ["O", "2g", 0, 0.5, 0.4946], ["N", "1b", 0, 0, 0.5], ["N", "1c", 0.5, 0.5, 0], ["N", "1d", 0.5, 0.5, 0.5], ["H", "4h", 0.0786, 0.081, 0.5752], ["H", "4h", 0.0751, 0.4242, 0.5668], ["H", "4h", 0.0762, 0.4252, 0.9284], ["H", "4h", 0.4178, 0.4226, 0.5752], ["H", "4h", 0.4186, 0.4218, 0.9248], ["Cl", "4h", 0.2126, 0.281, 0.2462], ["Cl", "4h", 0.2246, 0.2743, 0.7498]], "relaxed_in": "r²SCAN+U+rVV10 (U = 3 eV on Cu)", "starting_structure": "a calculated one from the Materials Project"}, "values": {"sites": {"K": {"Vzz_1e21_V_per_m2": 0.044, "asymmetry": 0.0, "isotope": "39K", "quadrupole_coupling_size_MHz": 0.064, "highest_NQR_line_MHz": 0.032}, "Cu": {"Vzz_1e21_V_per_m2": -16.1, "asymmetry": 0.18, "Vzz_axis": "at right angles to c", "isotope": "63Cu", "quadrupole_coupling_size_MHz": 85.5, "highest_NQR_line_MHz": 43.0}, "O1": {"Vzz_1e21_V_per_m2": -16.1, "asymmetry": 0.44, "isotope": "17O", "quadrupole_coupling_size_MHz": 9.99, "highest_NQR_line_MHz": 2.89}, "O2": {"Vzz_1e21_V_per_m2": -16.3, "asymmetry": 0.45, "isotope": "17O", "quadrupole_coupling_size_MHz": 10.1, "highest_NQR_line_MHz": 2.92}, "N1": {"Vzz_1e21_V_per_m2": -0.03, "asymmetry": 0.0, "isotope": "14N", "quadrupole_coupling_size_MHz": 0.015, "highest_NQR_line_MHz": 0.011}, "N2": {"Vzz_1e21_V_per_m2": -0.016, "asymmetry": 0.0, "isotope": "14N", "quadrupole_coupling_size_MHz": 0.0077, "highest_NQR_line_MHz": 0.0058}, "N3": {"Vzz_1e21_V_per_m2": -0.019, "asymmetry": 0.0, "isotope": "14N", "quadrupole_coupling_size_MHz": 0.0095, "highest_NQR_line_MHz": 0.0071}, "H1": {"Vzz_1e21_V_per_m2": 2.95, "asymmetry": 0.0, "isotope": "2H", "quadrupole_coupling_size_MHz": 0.204, "highest_NQR_line_MHz": 0.153}, "H2": {"Vzz_1e21_V_per_m2": 3.58, "asymmetry": 0.15, "isotope": "2H", "quadrupole_coupling_size_MHz": 0.248, "highest_NQR_line_MHz": 0.195}, "H3": {"Vzz_1e21_V_per_m2": 3.55, "asymmetry": 0.15, "isotope": "2H", "quadrupole_coupling_size_MHz": 0.245, "highest_NQR_line_MHz": 0.193}, "H4": {"Vzz_1e21_V_per_m2": 2.94, "asymmetry": 0.0, "isotope": "2H", "quadrupole_coupling_size_MHz": 0.203, "highest_NQR_line_MHz": 0.152}, "H5": {"Vzz_1e21_V_per_m2": 2.96, "asymmetry": 0.0, "isotope": "2H", "quadrupole_coupling_size_MHz": 0.205, "highest_NQR_line_MHz": 0.154}, "Cl1": {"Vzz_1e21_V_per_m2": 11.6, "asymmetry": 0.14, "isotope": "35Cl", "quadrupole_coupling_size_MHz": 23.0, "highest_NQR_line_MHz": 11.5}, "Cl2": {"Vzz_1e21_V_per_m2": -1.12, "asymmetry": 0.51, "isotope": "35Cl", "quadrupole_coupling_size_MHz": 2.22, "highest_NQR_line_MHz": 1.15}}}, "ground_state": {"method": "r²SCAN+U+rVV10", "program": "dft", "energy_above_hull_meV_per_atom": 3, "magnetic_order": "ferromagnetic", "kind_of_order_is_decided_in_this_method": false}, "notes_on_the_results": {"notes": ["By Löwdin's projections, Cu's d orbitals hold 9.29 electrons, and dxy + dx²−y² − (dxz + dyz)/2 − dz² is −0.64, with z along the axis of Vzz. These counts move charge from anions to cations, so they compare only between sites with like neighbours, and to about 0.03 electron. A positive imbalance makes Vzz more positive, but uneven p orbitals, which aren't counted, often outweigh it.", "The remaining notes are on the crystal's structure and ground state.", "The magnetic order is undecided, since the lowest states are too close to rank with confidence.", "The gap depends on the order: in r²SCAN+U+rVV10 and on the same k-points, another state, with opposed spins and no net moment, has a gap that is 0.10 eV wider.", "The electrons with a U may settle in several states, and this is the lowest that a search found in this cell."]}, "run_times": {"this_property": ["r²SCAN+U+rVV10 single point with electric field gradients (38 atoms, 128 k-points, spin-polarised): 83 s on 16 vCPUs (Intel Xeon).", "r²SCAN+U+rVV10 single point (38 atoms, 128 k-points, spin-polarised): 3.3 min on 16 vCPUs (Intel Xeon).", "Together these used 74 vCPU-minutes."]}}